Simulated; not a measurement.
{"formula": "BaBiNpO2", "space_group": "P1", "property": "relaxed structure and formation energy", "method": {"name": "r²SCAN+rVV10", "program": "dft", "known_error": "On compounds of Pa to Cm in our tests, with or without rVV10, it missed over 50 measured formation enthalpies by 0.07 to 0.08 eV per atom and 147 volumes by 2.2% on average."}, "notes": ["A learned potential took the relaxation's first steps, and DFT finished it. No distortion of lower symmetry was looked for, except any that an order of spins or orbitals brings, so the crystal may be unstable against one.", "The values with spin–orbit coupling rest on a further run, with no atom moved and the spins started along c. All the others leave it out. With Pa to Cm we haven't tested the coupling's effect on the formation energy against measurement, and it can differ much between functionals and between programs.", "The hull is built from a list of measured and predicted phases of these elements, in the same method. Most of those were relaxed by a learned potential and then loosely by DFT, which in a few left the potential's cell as it was.", "In our tests the cohesive energies of Th to Cm missed by up to 1 eV per atom.", "Without spin–orbit coupling, which lowers free atoms of Tl, Pb, Bi and Po, the cohesive energy is too high.", "The states at the Fermi level are averaged over about 0.1 eV.", "A label such as Ba1 counts that element's sites, in the structure's order.", "Our list of phases has no other structure of this formula, so none was compared.", "A partly filled 5f shell has several states in r²SCAN, and a calculation can end in one that is up to 0.1 eV per atom above the lowest, with another gap and another ranking of the magnetic orders. In our tests, r²SCAN's volumes for metals with moments on uranium, plutonium or americium ran from 6% too small to 15% too large. An order of the 5f electrons can distort a crystal far more here than it really does: in our tests it strained a cubic one by 3.5%.", "The moments on neptunium are the spins alone, without the orbital moment, which opposes the spin and is usually as large or larger. The real moments on neptunium, and their order, may be quite different, and in many such metals they vanish.", "Neptunium has no stable isotope, so this crystal is radioactive.", "Without a U, r²SCAN+rVV10 can turn an insulating oxide or halide with moments into a metal.", "r²SCAN+rVV10 can give a metal moments that are too large, or that the real one lacks, and can choose the wrong order."], "caution": "Some of these results are doubtful; see the notes after them.", "structure": {"cell": {"a": 8.216, "b": 8.337, "c": 8.492, "alpha": 65.45, "beta": 88.58, "gamma": 75.79}, "sites": [["Ba", "1a", 0, 0, 0], ["Ba", "1a", 0.1589, 0.4081, 0.5953], ["Ba", "1a", 0.4993, 0.0085, 0.4951], ["Ba", "1a", 0.6594, 0.4079, 0.0931], ["Bi", "1a", 0.2634, 0.7114, 0.8068], ["Bi", "1a", 0.3973, 0.6982, 0.2931], ["Bi", "1a", 0.7599, 0.7103, 0.3145], ["Bi", "1a", 0.8979, 0.7028, 0.7815], ["Np", "1a", 0.1698, 0.3379, 0.1084], ["Np", "1a", 0.4922, 0.0681, 0.981], ["Np", "1a", 0.6701, 0.3385, 0.613], ["Np", "1a", 0.9912, 0.0729, 0.4803], ["O", "1a", 0.1792, 0.2307, 0.3965], ["O", "1a", 0.215, 0.2084, 0.9339], ["O", "1a", 0.4366, 0.2093, 0.1575], ["O", "1a", 0.4765, 0.1931, 0.6865], ["O", "1a", 0.6888, 0.2268, 0.898], ["O", "1a", 0.7224, 0.2109, 0.4319], ["O", "1a", 0.9428, 0.1973, 0.6595], ["O", "1a", 0.9777, 0.1801, 0.1959]], "relaxed_in": "r²SCAN+rVV10", "before_relaxation": {"source": "a calculated one from the Alexandria database", "space_group": "Cmcm", "cell": {"a": 6.081, "b": 14.41, "c": 5.709}, "sites": [["Ba", "4c", 0, 0.1023, 0.25], ["Bi", "4c", 0, 0.748, 0.25], ["Np", "4c", 0, 0.4301, 0.25], ["O", "8e", 0.2864, 0, 0]]}}, "values": {"formation_energy_eV_per_atom": -2.515, "energy_above_hull_meV_per_atom": 150, "cohesive_energy_eV_per_atom": 5.59, "band_gap_eV": 0.0, "states_at_fermi_level_per_eV_per_atom": 0.16, "unenhanced_sommerfeld_coefficient_mJ_per_K2_per_mol_of_atoms": 0.38, "density_g_per_cm3": 8.0, "volume_Å3_per_atom": 25.55, "magnetic_order": "ferromagnetic", "kind_of_order_is_decided_in_this_method": false, "net_moment_μB_per_formula_unit": 3.24, "formation_energy_with_spin_orbit_eV_per_atom": -2.521, "band_gap_with_spin_orbit_eV": 0.0, "states_at_fermi_level_with_spin_orbit_per_eV_per_atom": 0.23, "dimensions_of_bonding": 3, "is_polar": true, "nearest_neighbours_Å": {"Np–O": 2.15, "Ba–O": 2.64, "Bi–Bi": 3.02}, "neighbours": {"Ba1, Ba2 and Ba3": "4 O at 2.64 to 2.73 Å, 4 Bi at 3.63 to 3.91 Å and 2 Np at 3.85 to 3.90 Å", "Ba4": "4 O (2 at 2.64, 1 at 2.66 and 1 at 2.74 Å) and 3 Bi (1 at 3.69, 1 at 3.75 and 1 at 3.76 Å) [BaO₄, all to one side, with angles of 65 to 117°; 1 more Bi at 3.95 Å]", "Bi1, Bi2 and Bi4": "1 Bi at 3.02 to 3.04 Å, 2 Np at 3.34 to 3.45 Å and 4 Ba at 3.63 to 3.91 Å", "Bi3": "1 Bi at 3.02 Å, 2 Np at 3.33 and 3.44 Å and 3 Ba (2 at 3.68 and 1 at 3.76 Å) [1 more Ba at 3.95 Å]", "Np1, Np3 and Np4": "4 O at 2.15 to 2.22 Å and 2 Bi at 3.33 to 3.45 Å [NpO₄, all to one side, with angles of 72 to 134°]", "Np2": "4 O (1 at 2.24, 2 at 2.25 and 1 at 2.27 Å) and 2 Bi at 3.38 and 3.44 Å [NpO₄, all to one side, with angles of 73, 83, 122 and 129°]", "O1, O2, O3, O4, O5, O6, O7 and O8": "2 Np at 2.15 to 2.27 Å (105 to 107° apart) and 2 Ba at 2.64 to 2.74 Å"}, "shortest_distances_of_other_pairs_Å": {"Np–Np": 3.49}, "lowest_mixture_of_other_formulas": [{"formula": "NpO2", "space_group": "Fm-3m", "share_of_atoms": 0.6, "formation_energy_eV_per_atom": -3.705, "structure_is_from": "the Materials Project"}, {"formula": "Ba11Bi10", "space_group": "Immm", "share_of_atoms": 0.323, "formation_energy_eV_per_atom": -1.142, "structure_is_by_analogy": true}, {"formula": "Ba2Bi3", "space_group": "Immm", "share_of_atoms": 0.077, "formation_energy_eV_per_atom": -0.952, "structure_is_from": "the Materials Project"}], "energy_above_that_mixture_meV_per_atom": 150}, "notes_on_the_results": {"notes": ["The crystal's relaxation began in space group Cmcm with 10 atoms in the primitive cell, and didn't keep that symmetry.", "Through its 4 O, each Ba shares edges with 2 Ba and 2 Np, and corners with 4 Np. Through its 4 O, each Np shares edges with 2 Ba and 2 Np, and corners with 4 Ba. That count leaves out Bi.", "The formation energy is relative to bcc Ba, rhombohedral Bi, α-Np and O₂ molecules.", "The magnetic order is undecided, since an order that lay near or below parallel spins in rougher runs has no final run on this structure.", "Its electrons could fill whole bands, but these overlap the next by at least 0.84 eV. DFT can miss strong correlation in the 5f bands of neptunium, so the real states at the Fermi level may be quite different."]}, "run_times": {"relaxation_and_ground_state": ["The learned potential PET-OMat, first guess at the structure, which DFT may not use (10 atoms): 9 s on 4 vCPUs (AMD EPYC).", "r²SCAN+rVV10 single point, 2 runs (10 atoms): 30 s (160 k-points, light settings) and 61 s (36 k-points, spin-polarised) on 4 vCPUs (Intel Xeon).", "r²SCAN+rVV10 single point, 16 runs (spin-polarised): from 19 s (10 atoms, 160 k-points, light settings) to 21 min (20 atoms, 96 k-points, light settings) on 16 vCPUs, summing to 75 min.", "r²SCAN+rVV10 relaxation, 5 runs (spin-polarised): from 2.8 min (20 atoms, 80 k-points, 2 steps) to 17 min (20 atoms, 80 k-points, 17 steps) on 16 vCPUs (Intel Xeon), summing to 35 min.", "r²SCAN+rVV10 relaxation, 4 runs (20 atoms, spin-polarised): from 51 min (80 k-points, 8 steps) to 2.3 h (180 k-points, 12 steps) on 32 vCPUs (Intel Xeon), summing to 5.2 h.", "r²SCAN+rVV10 relaxation, with its SCF unconverged, 4 runs (20 atoms, spin-polarised): from 5.4 min (100 k-points) to 16 min (96 k-points) on 16 vCPUs, summing to 44 min.", "r²SCAN+rVV10 single point with band energies, with its SCF unconverged (20 atoms, 180 k-points, bands at 250 k-points, spin-polarised): 30 min on 16 vCPUs (Intel Xeon).", "r²SCAN+rVV10 single point with band energies (20 atoms, 180 k-points, bands at 250 k-points, spin-polarised): 27 min on 32 vCPUs (Intel Xeon).", "r²SCAN+rVV10 single point with density of states (20 atoms, 48 k-points, 384-point k-mesh for the density of states, spin-polarised): 21 min on 16 vCPUs (Intel Xeon).", "r²SCAN+rVV10+SOC single point with density of states, with its SCF unconverged (20 atoms, 48 k-points, 384-point k-mesh for the density of states): 39 min on 16 vCPUs (AMD EPYC).", "r²SCAN+rVV10+SOC single point with density of states (20 atoms, 48 k-points, 384-point k-mesh for the density of states): 2.4 h on 32 vCPUs (Intel Xeon).", "Together these used 321 vCPU-hours."]}}